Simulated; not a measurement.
{"formula": "CaMn8S16", "space_group": "P-3m1", "property": "one free layer's structure and bands, and the energy to peel it off the crystal", "method": {"name": "r²SCAN+rVV10", "program": "dft", "known_error": "Layers with moments or a Hubbard U are all but untested against measurement, and in our tests of r²SCAN+rVV10 on others its exfoliation energies lay within the wide scatter of measurements for three crystals and 35% under the one measurement for a fourth, and of gapless layers only graphene has been compared, whose work function it put 0.3 eV too low."}, "notes": ["The layer's values leave out spin–orbit coupling.", "The free layer keeps the order of spins that it has within the crystal, and no other was tried.", "r²SCAN can give a metal moments that the real one lacks, so the layer's may be false, and so may the bands that it has with them.", "The shortest contact between the crystal's layers is S–S.", "The layer was relaxed with about 14 Å of vacuum between its images, keeping its symmetry, and wasn't tested for distortions or unstable vibrations. Its cell is converged to about 0.3% by its stress, with any steps made between relaxations in fixed cells.", "The space group and the ground state are the bulk crystal's, as are the sizes of the errors in the later notes, though their warnings about the method hold for the layer too.", "The remaining notes are on the crystal's structure and ground state.", "Without a U, r²SCAN+rVV10 can turn an insulating sulfide or selenide with moments into a metal, as r²SCAN did GaV₄S₈ in our tests, though most such metals had no gap in HSE06 either.", "r²SCAN+rVV10 can give a metal moments that are too large, or that the real one lacks, and can choose the wrong order."], "caution": "The crystal's structure or ground state is in some doubt; see the notes after the results.", "values": {"exfoliation_energy_meV_per_Å2": 25.4, "exfoliation_energy_meV_per_atom": 41, "layer_band_gap_eV": 0.0, "layer_states_at_fermi_level_per_eV_per_atom": 0.43, "layer_gap_of_one_spin_eV": 0.88, "layer_work_function_eV": 5.57, "layer_magnetic_order": "ferromagnetic", "layer_net_moment_μB_per_formula_unit": 26.0, "layer_thickness_between_outermost_nuclei_Å": 9.31, "layer_strain_when_freed_percent": -0.4, "layer_spacing_in_the_crystal_Å": 12.05, "shortest_contact_between_layers_Å": 3.41}, "structure": {"free_layer": {"layer_group_in_its_standard_setting": "p-3m1", "cell": {"a": 6.765, "b": 6.765, "gamma": 120.0}, "columns": ["element", "x", "y", "height_Å", "moment_within_its_sphere_μB"], "atoms": [["Ca", 0.0, 0.0, 0.0, 0.02], ["Mn", 0.0, 0.0, -3.366, 3.16], ["Mn", 0.0049, 0.5024, -3.333, 3.22], ["Mn", 0.4975, 0.5024, -3.333, 3.22], ["Mn", 0.4975, 0.9951, -3.333, 3.22], ["Mn", 0.5024, 0.0049, 3.333, 3.22], ["Mn", 0.5024, 0.4975, 3.333, 3.22], ["Mn", 0.9951, 0.4975, 3.333, 3.22], ["Mn", 0.0, 0.0, 3.366, 3.16], ["S", 0.1665, 0.3329, -4.655, -0.11], ["S", 0.1665, 0.8335, -4.655, -0.11], ["S", 0.6671, 0.8335, -4.655, -0.11], ["S", 0.6667, 0.3333, -4.616, -0.09], ["S", 0.3334, 0.1667, -1.993, -0.05], ["S", 0.8333, 0.1667, -1.993, -0.05], ["S", 0.8333, 0.6666, -1.993, -0.05], ["S", 0.3333, 0.6667, -1.991, -0.09], ["S", 0.6667, 0.3333, 1.991, -0.09], ["S", 0.1667, 0.3334, 1.993, -0.05], ["S", 0.1667, 0.8333, 1.993, -0.05], ["S", 0.6666, 0.8333, 1.993, -0.05], ["S", 0.3333, 0.6667, 4.616, -0.09], ["S", 0.3329, 0.1665, 4.655, -0.11], ["S", 0.8335, 0.1665, 4.655, -0.11], ["S", 0.8335, 0.6671, 4.655, -0.11]], "relaxed_in": "r²SCAN+rVV10"}, "bulk_crystal": {"cell": {"a": 6.796, "c": 12.05}, "sites": [["Ca", "1a", 0, 0, 0], ["Mn", "2c", 0, 0, 0.2785], ["Mn", "6i", 0.4977, 0.5023, 0.2754], ["S", "2d", "1/3", "2/3", 0.1643], ["S", "2d", "1/3", "2/3", 0.6183], ["S", "6i", 0.1669, 0.8331, 0.3846], ["S", "6i", 0.167, 0.833, 0.8353]], "relaxed_in": "r²SCAN+rVV10", "starting_structure": "a guess, made by putting other elements into another crystal's structure, and relaxing or resizing it with learned potentials"}}, "ground_state": {"method": "r²SCAN+rVV10", "program": "dft", "energy_above_hull_meV_per_atom": 34, "magnetic_order": "ferromagnetic", "kind_of_order_is_decided_in_this_method": false}, "notes_on_the_results": {"notes": ["The layer is a half-metal, whose Fermi level lies in the gap of one spin.", "The remaining notes are on the crystal's structure and ground state.", "The magnetic order is undecided, since the lowest states are too close to rank with confidence."]}, "run_times": {"this_property": ["r²SCAN+rVV10 single point, 10 runs (25 atoms, spin-polarised): from 20 s (64 k-points, cell with vacuum) to 3.5 min (384 k-points) on 16 vCPUs (AMD EPYC), summing to 15 min.", "r²SCAN+rVV10 relaxation in a fixed cell, 3 runs (25 atoms, 64 k-points, spin-polarised, cell with vacuum): from 25 s (4 steps) to 30 s (5 steps) on 16 vCPUs (AMD EPYC), summing to 84 s.", "r²SCAN+rVV10 single point with band energies, 2 runs (25 atoms, 64 k-points, spin-polarised, cell with vacuum): 32 s (bands at 12 k-points) and 77 s (bands at 59 k-points) on 16 vCPUs (AMD EPYC).", "Together these used 4.9 vCPU-hours."]}}